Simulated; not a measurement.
{"formula": "VP2O7", "space_group": "P2_1/c", "property": "effective masses", "method": {"name": "r²SCAN+U without spin–orbit coupling or phonons, as the bare bands' conductivity masses, averaged over each edge's carriers at 300 K", "program": "The DFT code and BoltzTraP2 26.3.1"}, "notes": ["A carrier's mass is the harmonic mean over directions.", "The distance to the next band is the least at one k-point, among the states within 0.1 eV of the edge.", "The masses are averaged over magnetic domains.", "The moments are held in their order, which a real crystal may have lost at 300 K. Another order, even of nearly the same energy, can halve or double a heavy mass.", "Values are capped at 50 mₑ. A heavier mass is only rough, and the interpolation's noise can make it far too light.", "These masses can depend strongly on the U, and with the same U two codes differed by a quarter in one of our tests. Real carriers in such a crystal may hop as small polarons, which are left out.", "The remaining notes are on the crystal's structure and ground state.", "r²SCAN+U can choose the wrong magnetic order, or give one to a crystal that really has none.", "A U can give moments to a compound with one d electron that really has none, as it does the metal SrVO₃, and VO₂, whose ions really pair."], "caution": "Some of these results are doubtful; see the notes after them.", "structure": {"cell": {"a": 8.463, "b": 5.136, "c": 13.257, "beta": 117.74}, "sites": [["V", "4e", 0.2303, 0.2423, 0.4663], ["P", "4e", 0.1977, 0.7326, 0.6151], ["P", "4e", 0.3293, 0.7427, 0.8619], ["O", "4e", 0.0145, 0.7113, 0.1083], ["O", "4e", 0.2123, 0.0471, 0.0857], ["O", "4e", 0.2178, 0.5452, 0.3752], ["O", "4e", 0.2476, 0.5751, 0.0498], ["O", "4e", 0.2553, 0.0298, 0.3544], ["O", "4e", 0.3376, 0.7171, 0.2452], ["O", "4e", 0.4765, 0.2306, 0.0474]], "relaxed_in": "r²SCAN+U (U = 1 eV on V)", "starting_structure": "a calculated one from the Alexandria database"}, "values": {"electron_mass_mₑ": 34, "electron_masses_by_direction_mₑ": {"at 3° from a": 14, "at 3° from the normal to the ab plane": "over 50", "along b": "over 50"}, "electron_density_of_states_mass_mₑ": 16, "effective_density_of_conduction_states_at_300_K_per_cm3": 1.6e+21, "distance_to_the_next_conduction_band_of_its_spin_eV": 0.0, "hole_mass_mₑ": 9.5, "hole_masses_by_direction_mₑ": {"along b": 3.2, "along a": "over 50", "normal to the ab plane": "over 50"}, "hole_density_of_states_mass_mₑ": 17, "effective_density_of_valence_states_at_300_K_per_cm3": 1.8e+21, "distance_to_the_next_valence_band_of_its_spin_eV": 0.0}, "ground_state": {"method": "r²SCAN+U", "program": "dft", "energy_above_hull_meV_per_atom": 0, "magnetic_order": "antiferromagnetic"}, "notes_on_the_results": {"notes": ["Electrons: 14.1 mₑ at 3° from a, 88 at 3° from the normal to the ab plane and 170 along b, with a harmonic mean of 34.0. Their density-of-states mass, with all bands and valleys, is 15.7 mₑ. At the edge's own wavevector, the next band of its spin lies 0.01 eV higher. Among the states within 0.1 eV of the edge, that vertical distance falls to zero.", "Holes: 3.25 mₑ along b, 170 along a and 1800 normal to the ab plane, with a harmonic mean of 9.55. Their density-of-states mass, with all bands and valleys, is 17.0 mₑ. Two bands of one spin meet at the edge, to within 5 meV.", "The gap of these bands, 1.30 eV, is well under HSE06's, 2.97, but HSE06 can overstate the gaps of such compounds, so either may be the nearer.", "The magnetic cell is twice as large as the crystal's primitive cell. That folds the bands, so the next band can be the same one, brought from another wavevector."], "on_the_method": {"known_error": "We have no test on magnets or on bands as narrow as its electrons' and holes', whose masses depend strongly on the functional and the U, and whose real carriers often hop as small polarons."}}, "run_times": {"this_property": ["r²SCAN+U single point with band energies, 8 runs (80 atoms, 40 k-points, spin-polarised): from 90 s (bands at 1 k-point) to 11 min (bands at 123 k-points) on 16 vCPUs, summing to 46 min.", "BoltzTraP2, band interpolation and Boltzmann transport (80 atoms, 24 bands, 242 irreducible k-points): 4 s on 4 vCPUs (AMD EPYC).", "Together these used 12 vCPU-hours."]}}